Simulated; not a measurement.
{"formula": "LiHfAu", "space_group": "P4/nmm", "property": "optical response and colour of a metal", "method": {"name": "r²SCAN", "program": "dft", "known_error": "In our tests on 21 metals, its reflectance near 633 nm missed the measured one by 4 percentage points in the median, but by 19 to 28 in copper, TiN and AuAl₂, and in an earlier test by 38 in VN."}, "notes": ["The spectrum is that of independent particles, without local fields or spin–orbit coupling. The free electrons' damping isn't calculated, but taken as 0.1 eV. The transitions between bands are smeared by 0.1 eV, and their lifetimes, which would smooth peaks and dips, are left out.", "A reflectance is a flat surface's at normal incidence, and the colour is that of its mirror reflection in daylight. They and ε are means over polarisations. The film is free-standing and has that mean ε, and the sunlight is AM1.5G. The sphere is far smaller than the wavelength, and a value for a range is a mean over photon energy.", "r²SCAN puts the filled d bands of Au too high, so any transitions from them begin too low, in a true metal by some tenths of an eV.", "The lowest plasmon is taken as the first energy at which ε₁ rises through zero with an ε₂ under 2, or under 5 if that zero is sharp. The strongest peak of energy loss can lie far higher. Over 8 eV ε₁ often grazes zero, so the plasmon can be many eV wide, and another zero could have counted. Its energy hasn't been tested against measurement."], "values": {"unscreened_plasma_energy_of_free_electrons_eV": 4.65, "least_unscreened_plasma_energy_over_polarisations_eV": 4.16, "polarisation_of_plasmon_and_onset": "across c", "lowest_plasmon_eV": 12.56, "interband_onset_eV": null, "reflectance_percent": {"450 nm": 60, "550 nm": 51, "633 nm": 52, "650 nm": 52}, "permittivity_at_633_nm": {"ε1": 3.9, "ε2": 22}, "interband_ε2": {"0.5 eV": 48, "0.75 eV": 16, "1 eV": 13, "1.25 eV": 13, "1.5 eV": 16, "2 eV": 21, "3 eV": 16, "5 eV": 5.0}, "colour_CIELAB": {"L*": 77, "a*": 1, "b*": -7, "C*": 7}, "sunlight_absorbed_by_an_opaque_piece_percent": 44, "daylight_through_a_10_nm_film_percent": 20, "width_of_hyperbolic_range_eV": 0.0, "absorption_of_a_small_sphere_in_water_um2_per_um3": {"400 to 700 nm": 12, "700 to 1350 nm": 7.0}, "mean_interband_ε2_from_800_to_2500_nm": 17}, "structure": {"origin_choice": 2, "cell": {"a": 3.333, "c": 9.563}, "sites": [["Li", "2c", 0.25, 0.25, 0.0718], ["Hf", "2c", 0.25, 0.25, 0.397], ["Au", "2c", 0.25, 0.25, 0.774]], "relaxed_in": "r²SCAN", "starting_structure": "a guess, made by putting other elements into another crystal's structure, and relaxing or resizing it with learned potentials"}, "ground_state": {"method": "r²SCAN", "program": "dft", "energy_above_hull_meV_per_atom": 0, "magnetic_order": "none"}, "notes_on_the_results": {"notes": ["The free electrons' plasma energy is 4.65 eV (4.9 across c and 4.2 along c). The plasmon is given for light polarised across c, where the crystal conducts best. That polarisation's ε₁ first rises through zero at 1.11 eV, but with an ε₂ of 16 that is too damped to count as a plasmon. The lowest zero that is sharp, or has little loss, is the plasmon at 12.56 eV.", "Up to 8 eV, the mean ε₂ of the transitions between bands has local peaks of 25 at 2.4 eV and 5.7 at 5.4 eV. For light polarised across c, the ε₂ of the transitions between bands is already over 1 at 0.3 eV, the lowest energy that is looked at, so no onset is given. A clear window, in which it stays under 1 just above the plasmon, is looked for only where the plasmon lies under 5 eV.", "At 633 nm, by axis, ε is 1.9 + 25i across c and 7.8 + 14i along c. Depending on the polarisation, it reflects 56% across c and 43% along c, a contrast of 13 points.", "Between 0.5 and 5 eV, a small sphere of it in water absorbs with its most prominent peak at 4.14 eV, where its cross-section for each volume is 97 μm² per μm³ and ε is −3.2 + 4.1i for the polarisation that absorbs most. The sphere's plasmon needs ε₁ near −3.5 and a small ε₂.", "From 6.26 eV to 6.58 eV, ε₁ is negative for one polarisation and positive for another, and that is the widest of several such stretches. But to count as hyperbolic it has to be larger in size than ε₂ in both, and no such range is 0.05 eV wide. Within that stretch it comes nearest at 6.40 eV, where ε is −0.23 + 5.3i across c and 1.3 + 5.6i along c."]}, "run_times": {"this_property": ["r²SCAN single point with independent-particle optics (6 atoms, 588 k-points, 147-point k-mesh for the optics, 92 bands, k·p interpolation between the k-points): 48 s on 4 vCPUs (Intel Xeon)."]}}